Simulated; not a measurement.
{"formula": "AgCuO2", "space_group": "I4_122", "property": "magnetic ground state among collinear orders", "method": {"name": "r²SCAN", "program": "dft", "known_error": "On insulators without a U in our tests, it told rightly whether a magnet has a net moment or is an antiferromagnet in 124 of 135, missed measured ordered moments by 0.4 μB on average, and gave an order to 9 of 22 that really have none. Its competing phases and elements may have used any of our builds. Put on one zero, their energies agreed within 0.13 meV per atom in nine of ten, but about one magnetic run in fifty ended in another state."}, "notes": ["The moments are spins alone, and a site's is that within a sphere whose radius is about 0.4 of its atom's shortest bond.", "r²SCAN binds monovalent Cu in oxides too weakly against divalent Cu and the metal, by about 0.1 eV for each Cu atom in our test against measurement. So it makes Cu₂O unstable against CuO and Cu, though the real one is stable."], "caution": "Some of these results are doubtful; see the notes after them.", "values": {"magnetic_order": "antiferromagnetic", "kind_of_order_is_decided_in_this_method": true, "net_moment_μB_per_formula_unit": 0.0, "site_moments_μB": {"Ag": [0.28, -0.28], "Cu": [0.43, -0.43], "O": [0.19, -0.19, 0.08, -0.08, 0.0]}, "list_of_orders": [{"order": "the ground state's order (spins opposed in half of the bridged Ag–Cu pairs at 3.11 Å, 1/4 of the Ag–Ag pairs at 3.40 Å and 3/4 of the Cu–Cu pairs at 3.40 Å)", "energy_meV_per_magnetic_atom": -9.9}, {"order": "spins opposed in all of the Cu–Cu pairs at 3.40 Å (0.1 μB on Ag and 0.3 μB on Cu)", "energy_meV_per_magnetic_atom": -3.6}, {"order": "spins opposed in 3/4 of the Ag–Ag pairs at 3.40 Å (0.2 μB on Ag and no moment on Cu)", "energy_meV_per_magnetic_atom": -1.3}, {"order": "parallel spins (0.1 μB on Ag and no moment on Cu)", "energy_meV_per_magnetic_atom": 0}]}, "structure": {"cell": {"a": 4.366, "c": 10.516}, "sites": [["Ag", "4a", 0, 0, 0], ["Cu", "4b", 0, 0, 0.5], ["O", "8f", 0.2984, 0.25, 0.125]], "relaxed_in": "r²SCAN", "starting_structure": "a calculated one from the Alexandria database"}, "ground_state": {"method": "r²SCAN", "program": "dft", "energy_above_hull_meV_per_atom": 70}, "notes_on_the_results": {"notes": ["By their coarse meshes of k-points, the list's energies can be several meV off.", "The crystal lies 70 meV per atom above another structure of this formula, in space group P6_3/mmc.", "Another structure of this formula, a measured one (COD 1509290) in space group C2/m, lies 42 meV per atom below the crystal.", "Spins are opposed in half of the Ag–Cu pairs at 3.09 Å and in 1/4 of the Ag–Ag pairs at 3.42 Å.", "This is the lowest state found from 11 collinear starts. The list's distances and energies, per Ag or Cu atom, are from rougher runs with fewer k-points, on the structure relaxed from parallel spins. With the two compared states relaxed and with the full k-points, this state lies 14.2 meV per Ag or Cu atom below the state without moments.", "In its magnetic order, a distortion strains the crystal by up to 2.5% and shifts atoms by up to 0.04 Å, which is averaged out in the structure that is given.", "Without a U, the gap in r²SCAN of a compound with moments on an open d shell can be several times too narrow."]}}